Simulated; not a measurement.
{"formula": "Sr2Mg5In5", "space_group": "Pmmm", "property": "plasma frequency and Fermi velocity", "method": {"name": "r²SCAN", "program": "The DFT code and BoltzTraP2 26.3.1", "known_error": "In our tests on 28 metals, its plasma frequencies missed the measured ones by 13% in the median and were mostly too high, most of all in the magnets Fe and FeSn, at 1.7 and 2.6 times the measured."}, "notes": ["BoltzTraP2 interpolated the bands from 1918 irreducible k-points. The sums over the Fermi surface are at 300 K, without spin–orbit coupling. The plasma frequency is Drude's, unscreened. All electrons are taken to have one mean free path λ, which isn't calculated. Correlations that make electrons heavier are left out."], "structure": {"cell": {"a": 4.798, "b": 6.252, "c": 10.928}, "sites": [["Sr", "1a", 0, 0, 0], ["Sr", "1g", 0, 0.5, 0.5], ["Mg", "1d", 0.5, 0, 0.5], ["Mg", "4v", 0.5, 0.2483, 0.2492], ["In", "1f", 0.5, 0.5, 0], ["In", "2q", 0, 0, 0.3298], ["In", "2r", 0, 0.5, 0.1796]], "relaxed_in": "r²SCAN", "starting_structure": "a calculated one from the Alexandria database"}, "values": {"plasma_frequency_eV": 4.7, "rms_fermi_velocity_1e5_m_per_s": 7.82, "resistivity_times_mean_free_path_1e-16_ohm_m2": 18.4, "lowest_plasma_frequency_eV": 4.44, "highest_plasma_frequency_eV": 5.16, "resistivity_times_mean_free_path_along_best_axis_1e-16_ohm_m2": 16.0, "resistivity_times_mean_free_path_along_worst_axis_1e-16_ohm_m2": 19.9}, "ground_state": {"method": "r²SCAN", "program": "dft", "energy_above_hull_meV_per_atom": 86, "magnetic_order": "none"}, "notes_on_the_results": {"notes": ["The plasma frequency is 5.16 eV along a, 4.46 along c and 4.44 along b, with a root mean square of 4.70. On their own k-mesh, these sums have 0.38 states per eV and atom at the Fermi level.", "The resistivity times λ is 16.0 × 10⁻¹⁶ Ω m² along a, 19.8 along c and 19.9 along b, with a harmonic mean of 18.4."]}, "run_times": {"this_property": ["r²SCAN single point with band energies, 9 runs (12 atoms, 140 k-points): from 9 s (bands at 48 k-points) to 2.0 min (bands at 1,918 k-points) on 16 vCPUs, summing to 4.8 min.", "BoltzTraP2, band interpolation and Boltzmann transport, 5 runs (12 atoms): from 4 s (8 bands, 120 irreducible k-points) to 25 s (8 bands, 1,918 irreducible k-points) on 4 vCPUs (AMD EPYC), summing to 49 s.", "Together these used 80 vCPU-minutes."]}}